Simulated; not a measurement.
{"formula": "Ba2Ag4GaSn3", "space_group": "P-4m2", "property": "Bader charges", "method": {"name": "r²SCAN, with Bader's analysis of the density", "program": "our DFT code", "known_error": "In our tests on over 100 crystals, our DFT code's and VASP's mean charges of an element differed by 0.01 e in the median, and by about 0.3 e at most, in perchlorates, where our DFT code's match a calculation with all the electrons."}, "notes": ["Sites are numbered by element in the order of the structure's list, and are given only where an element's atoms differ by 0.05 e or more.", "A Bader charge is not an oxidation state: in a salt it's usually smaller, and in an alloy it also counts how the atoms share the space.", "Our own script averages the atoms' charges, and gives any maximum of the density on a bond between two like atoms of a non-metal or metalloid to those atoms.", "Electrons between the atoms, as in an electride, count as an atom's unless the density has a maximum there.", "The values leave out spin–orbit coupling."], "values": {"mean_charges_e": {"Ba": 1.28, "Ag": -0.52, "Ga": -0.03, "Sn": -0.16}, "charges_of_unlike_sites_e": {"Ag1": -0.42, "Ag2": -0.42, "Ag3": -0.61, "Sn1": -0.07, "Sn2": -0.2}, "mean_basin_volumes_Å3": {"Ba": 27.7, "Ag": 24.5, "Ga": 22.6, "Sn": 28.2}}, "structure": {"cell": {"a": 4.78, "c": 11.408}, "sites": [["Ba", "2g", 0, 0.5, 0.2489], ["Ag", "1a", 0, 0, 0], ["Ag", "1b", 0.5, 0.5, 0], ["Ag", "2g", 0, 0.5, 0.6258], ["Ga", "1c", 0.5, 0.5, 0.5], ["Sn", "1d", 0, 0, 0.5], ["Sn", "2g", 0, 0.5, 0.8706]], "relaxed_in": "r²SCAN", "starting_structure": "a calculated one from the Alexandria database"}, "ground_state": {"method": "r²SCAN", "program": "our DFT code", "energy_above_hull_meV_per_atom": 46, "magnetic_order": "none"}, "run_times": {"this_property": ["Our DFT code, r²SCAN single point with Bader charges (10 atoms, 384 k-points): 54 s on 4 vCPUs (AMD EPYC)."]}}